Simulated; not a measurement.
{"material": "amorphous LaPO₄ on 4H-SiC", "family": "amorphous insulators on GaN and silicon carbide", "design": {"channel": "4H-SiC", "host": "La", "guest": "P", "share": 0.5, "nitrogen": 0}, "what": "one periodic stack of amorphous LaPO₄ and 4H-SiC(0001), with two interfaces", "formula": "La16C120H24O76P16Si120", "method": "Quenched from the melt with the learned potential PET-MAD, and partly relaxed in r²SCAN with the channel's inner planes held. The barriers use this stack's line-up, HSE06 edges for the channel, and dielectric-dependent PBE0 edges for the vibrating glass. The channel is two mirrored halves, whose backs are capped with hydrogen and face each other across a gap.", "check_against_measurements": {"summary": "Barriers for holes were compared with 18 photoemission values from three groups, mostly of simple oxides on GaN. A change of insulator within one group's values was 0.63 eV off, against 1.03 eV for predicting no change, but among the metal oxides alone it was hardly better than predicting no change. Barriers for electrons failed the same check (1.6 eV off, no better than no change), and oxynitrides, the interface's own dipole and the other properties are unchecked.", "properties": {"barrier for holes": {"bar": "missed, with an error in a change of 0.63 eV, where 0.5 was allowed and predicting no change gives 1.03", "least_change_taken_as_resolved": "0.65 eV"}}, "failed": {"barrier for electrons": "an error in a change of 1.63 eV, against a bar of 0.50 and 1.60 for predicting no change"}}, "known_limit": "Against 12 measured cases on GaN and SiC, ten of this method's conduction edges were within about 0.8 eV, as often high as low. MgO's was about 3 eV too low, and that of an oxide of Al and Ti 1.5 eV too high. So a change in the barrier for electrons between insulators was no better than predicting none.", "caveats": ["By our own rule, a cell is partly crystallised if its cations' strongest Bragg peak is over half a perfect crystal's. Glassy ones have 0.15 to 0.4 of it, and some lie between.", "The hybrid's gaps of these glasses can miss those of real films by about 2 eV either way. Silica's is 9.9 eV against a measured 8.9 (Afanas'ev and Stesmans, 2000), and MgO's barriers on GaN are 2.3 eV for holes and 0.1 for electrons, against a measured 1.2 and 2.8 (Supardan and colleagues, 2019)."], "quench_ps": 13.8, "partly_crystallised": false, "strongest_bragg_peak_of_the_cations": 0.2, "barriers_ev": {"electrons": 2.675, "holes": 1.683}, "r2scan_gap_at_one_k_point_ev": 2.309, "largest_force_left_ev_angstrom": 0.083, "structure_from_learned_potential": {"lattice_angstrom": [[9.228, 5.328, 0.0], [-9.228, 5.328, 0.0], [0.0, 0.0, 45.97]], "sites_fractional": [["Si", 0.9982, 0.5015, 0.5931], ["Si", 0.1675, 0.8344, 0.5958], ["Si", 0.009, 0.0067, 0.5975], ["Si", 0.1661, 0.3361, 0.5975], ["Si", 0.3286, 0.6604, 0.5964], ["Si", 0.3421, 0.169, 0.5957], ["Si", 0.4937, 0.4968, 0.5992], ["Si", 0.668, 0.8338, 0.5971], ["Si", 0.4966, 0.9922, 0.5965], ["Si", 0.6664, 0.3365, 0.592], ["Si", 0.8317, 0.6675, 0.5939], ["Si", 0.8304, 0.1701, 0.5987], ["C", 0.1653, 0.6676, 0.5824], ["C", 0.3333, 0.9979, 0.5824], ["C", 0.1727, 0.1712, 0.5832], ["C", 0.3314, 0.498, 0.5825], ["C", 0.499, 0.829, 0.5828], ["C", 0.5016, 0.3372, 0.5817], ["C", 0.664, 0.6651, 0.5836], ["C", 0.8366, 0.0041, 0.5844], ["C", 0.6632, 0.1652, 0.5832], ["C", 0.8337, 0.5025, 0.5803], ["C", 0.0004, 0.8349, 0.5833], ["C", 0.9978, 0.3336, 0.5832], ["Si", 0.1668, 0.667, 0.541], ["Si", 0.3332, 0.9994, 0.5413], ["Si", 0.1678, 0.168, 0.5418], ["Si", 0.3333, 0.4994, 0.5417], ["Si", 0.4999, 0.8323, 0.5417], ["Si", 0.4996, 0.3344, 0.5409], ["Si", 0.6653, 0.6661, 0.5418], ["Si", 0.834, 0.0011, 0.5424], ["Si", 0.6659, 0.1656, 0.5414], ["Si", 0.8334, 0.5006, 0.5398], ["Si", 0.0001, 0.8341, 0.5414], ["Si", 0.9997, 0.3328, 0.5415], ["C", 0.1667, 0.5, 0.5278], ["C", 0.3333, 0.8333, 0.5278], ["C", 0.1667, 1.0, 0.5278], ["C", 0.3333, 0.3333, 0.5278], ["C", 0.5, 0.6667, 0.5278], ["C", 0.5, 0.1667, 0.5278], ["C", 0.6667, 0.5, 0.5278], ["C", 0.8333, 0.8333, 0.5278], ["C", 0.6667, 1.0, 0.5278], ["C", 0.8333, 0.3333, 0.5278], ["C", 0.0, 0.6667, 0.5278], ["C", 0.0, 0.1667, 0.5278], ["Si", 0.1667, 0.5, 0.4866], ["Si", 0.3333, 0.8333, 0.4866], ["Si", 0.1667, 1.0, 0.4866], ["Si", 0.3333, 0.3333, 0.4866], ["Si", 0.5, 0.6667, 0.4866], ["Si", 0.5, 0.1667, 0.4866], ["Si", 0.6667, 0.5, 0.4866], ["Si", 0.8333, 0.8333, 0.4866], ["Si", 0.6667, 1.0, 0.4866], ["Si", 0.8333, 0.3333, 0.4866], ["Si", 0.0, 0.6667, 0.4866], ["Si", 0.0, 0.1667, 0.4866], ["C", 0.1667, 0.6667, 0.4729], ["C", 0.3333, 0.0, 0.4729], ["C", 0.1667, 0.1667, 0.4729], ["C", 0.3333, 0.5, 0.4729], ["C", 0.5, 0.8333, 0.4729], ["C", 0.5, 0.3333, 0.4729], ["C", 0.6667, 0.6667, 0.4729], ["C", 0.8333, 0.0, 0.4729], ["C", 0.6667, 0.1667, 0.4729], ["C", 0.8333, 0.5, 0.4729], ["C", 0.0, 0.8333, 0.4729], ["C", 0.0, 0.3333, 0.4729], ["Si", 0.1667, 0.6667, 0.4318], ["Si", 0.3333, 0.0, 0.4318], ["Si", 0.1667, 0.1667, 0.4318], ["Si", 0.3333, 0.5, 0.4318], ["Si", 0.5, 0.8333, 0.4318], ["Si", 0.5, 0.3333, 0.4318], ["Si", 0.6667, 0.6667, 0.4318], ["Si", 0.8333, 0.0, 0.4318], ["Si", 0.6667, 0.1667, 0.4318], ["Si", 0.8333, 0.5, 0.4318], ["Si", 0.0, 0.8333, 0.4318], ["Si", 0.0, 0.3333, 0.4318], ["C", 1.0, 0.5, 0.4182], ["C", 0.1667, 0.8333, 0.4182], ["C", 0.0, 0.0, 0.4182], ["C", 0.1667, 0.3333, 0.4182], ["C", 0.3333, 0.6667, 0.4182], ["C", 0.3333, 0.1667, 0.4182], ["C", 0.5, 0.5, 0.4182], ["C", 0.6667, 0.8333, 0.4182], ["C", 0.5, 1.0, 0.4182], ["C", 0.6667, 0.3333, 0.4182], ["C", 0.8333, 0.6667, 0.4182], ["C", 0.8333, 0.1667, 0.4182], ["Si", 1.0, 0.5, 0.377], ["Si", 0.1667, 0.8333, 0.377], ["Si", 0.0, 0.0, 0.377], ["Si", 0.1667, 0.3333, 0.377], ["Si", 0.3333, 0.6667, 0.377], ["Si", 0.3333, 0.1667, 0.377], ["Si", 0.5, 0.5, 0.377], ["Si", 0.6667, 0.8333, 0.377], ["Si", 0.5, 1.0, 0.377], ["Si", 0.6667, 0.3333, 0.377], ["Si", 0.8333, 0.6667, 0.377], ["Si", 0.8333, 0.1667, 0.377], ["C", 0.1667, 0.6667, 0.3633], ["C", 0.3333, 0.0, 0.3633], ["C", 0.1667, 0.1667, 0.3633], ["C", 0.3333, 0.5, 0.3633], ["C", 0.5, 0.8333, 0.3633], ["C", 0.5, 0.3333, 0.3633], ["C", 0.6667, 0.6667, 0.3633], ["C", 0.8333, 0.0, 0.3633], ["C", 0.6667, 0.1667, 0.3633], ["C", 0.8333, 0.5, 0.3633], ["C", 0.0, 0.8333, 0.3633], ["C", 0.0, 0.3333, 0.3633], ["H", 0.1667, 0.6667, 0.34], ["H", 0.3333, 0.0, 0.34], ["H", 0.1667, 0.1667, 0.34], ["H", 0.3333, 0.5, 0.34], ["H", 0.5, 0.8333, 0.34], ["H", 0.5, 0.3333, 0.34], ["H", 0.6667, 0.6667, 0.34], ["H", 0.8333, 0.0, 0.34], ["H", 0.6667, 0.1667, 0.34], ["H", 0.8333, 0.5, 0.34], ["H", 0.0, 0.8333, 0.34], ["H", 0.0, 0.3333, 0.34], ["Si", 0.0001, 0.5026, 0.0022], ["Si", 0.1654, 0.8326, 0.0032], ["Si", 0.993, 0.9978, 0.002], ["Si", 0.1691, 0.3362, 0.9993], ["Si", 0.3288, 0.6705, 0.0018], ["Si", 0.3299, 0.1601, 0.9995], ["Si", 0.4943, 0.4979, 0.9998], ["Si", 0.666, 0.8344, 0.0017], ["Si", 0.5056, 0.0063, 0.9973], ["Si", 0.6651, 0.3324, 0.9986], ["Si", 0.8314, 0.6692, 0.0007], ["Si", 0.8314, 0.1688, 0.9987], ["C", 0.1647, 0.6672, 0.0163], ["C", 0.3342, 0.9993, 0.0134], ["C", 0.1645, 0.1662, 0.0121], ["C", 0.3317, 0.5025, 0.0134], ["C", 0.4991, 0.8349, 0.0126], ["C", 0.4951, 0.3312, 0.0123], ["C", 0.6624, 0.6638, 0.0135], ["C", 0.8303, 0.0016, 0.0147], ["C", 0.6674, 0.1694, 0.0139], ["C", 0.8319, 0.5021, 0.0129], ["C", 0.9982, 0.8338, 0.0146], ["C", 0.0022, 0.3349, 0.0127], ["Si", 0.1664, 0.6666, 0.0563], ["Si", 0.3346, 0.0007, 0.0547], ["Si", 0.1664, 0.1668, 0.0546], ["Si", 0.3329, 0.5004, 0.0549], ["Si", 0.5002, 0.8344, 0.0545], ["Si", 0.4991, 0.3325, 0.0543], ["Si", 0.6655, 0.6656, 0.055], ["Si", 0.8324, 0.0007, 0.0553], ["Si", 0.6666, 0.1669, 0.0543], ["Si", 0.8328, 0.5002, 0.0547], ["Si", 0.9995, 0.8331, 0.0556], ["Si", 0.0003, 0.3333, 0.0545], ["C", 0.1667, 0.5, 0.0683], ["C", 0.3333, 0.8333, 0.0683], ["C", 0.1667, 1.0, 0.0683], ["C", 0.3333, 0.3333, 0.0683], ["C", 0.5, 0.6667, 0.0683], ["C", 0.5, 0.1667, 0.0683], ["C", 0.6667, 0.5, 0.0683], ["C", 0.8333, 0.8333, 0.0683], ["C", 0.6667, 1.0, 0.0683], ["C", 0.8333, 0.3333, 0.0683], ["C", 0.0, 0.6667, 0.0683], ["C", 0.0, 0.1667, 0.0683], ["Si", 0.1667, 0.5, 0.1095], ["Si", 0.3333, 0.8333, 0.1095], ["Si", 0.1667, 1.0, 0.1095], ["Si", 0.3333, 0.3333, 0.1095], ["Si", 0.5, 0.6667, 0.1095], ["Si", 0.5, 0.1667, 0.1095], ["Si", 0.6667, 0.5, 0.1095], ["Si", 0.8333, 0.8333, 0.1095], ["Si", 0.6667, 1.0, 0.1095], ["Si", 0.8333, 0.3333, 0.1095], ["Si", 0.0, 0.6667, 0.1095], ["Si", 0.0, 0.1667, 0.1095], ["C", 0.1667, 0.6667, 0.1233], ["C", 0.3333, 0.0, 0.1233], ["C", 0.1667, 0.1667, 0.1233], ["C", 0.3333, 0.5, 0.1233], ["C", 0.5, 0.8333, 0.1233], ["C", 0.5, 0.3333, 0.1233], ["C", 0.6667, 0.6667, 0.1233], ["C", 0.8333, 0.0, 0.1233], ["C", 0.6667, 0.1667, 0.1233], ["C", 0.8333, 0.5, 0.1233], ["C", 0.0, 0.8333, 0.1233], ["C", 0.0, 0.3333, 0.1233], ["Si", 0.1667, 0.6667, 0.1643], ["Si", 0.3333, 0.0, 0.1643], ["Si", 0.1667, 0.1667, 0.1643], ["Si", 0.3333, 0.5, 0.1643], ["Si", 0.5, 0.8333, 0.1643], ["Si", 0.5, 0.3333, 0.1643], ["Si", 0.6667, 0.6667, 0.1643], ["Si", 0.8333, 0.0, 0.1643], ["Si", 0.6667, 0.1667, 0.1643], ["Si", 0.8333, 0.5, 0.1643], ["Si", 0.0, 0.8333, 0.1643], ["Si", 0.0, 0.3333, 0.1643], ["C", 1.0, 0.5, 0.1779], ["C", 0.1667, 0.8333, 0.1779], ["C", 0.0, 0.0, 0.1779], ["C", 0.1667, 0.3333, 0.1779], ["C", 0.3333, 0.6667, 0.1779], ["C", 0.3333, 0.1667, 0.1779], ["C", 0.5, 0.5, 0.1779], ["C", 0.6667, 0.8333, 0.1779], ["C", 0.5, 1.0, 0.1779], ["C", 0.6667, 0.3333, 0.1779], ["C", 0.8333, 0.6667, 0.1779], ["C", 0.8333, 0.1667, 0.1779], ["Si", 1.0, 0.5, 0.2191], ["Si", 0.1667, 0.8333, 0.2191], ["Si", 0.0, 0.0, 0.2191], ["Si", 0.1667, 0.3333, 0.2191], ["Si", 0.3333, 0.6667, 0.2191], ["Si", 0.3333, 0.1667, 0.2191], ["Si", 0.5, 0.5, 0.2191], ["Si", 0.6667, 0.8333, 0.2191], ["Si", 0.5, 1.0, 0.2191], ["Si", 0.6667, 0.3333, 0.2191], ["Si", 0.8333, 0.6667, 0.2191], ["Si", 0.8333, 0.1667, 0.2191], ["C", 0.1667, 0.6667, 0.2328], ["C", 0.3333, 0.0, 0.2328], ["C", 0.1667, 0.1667, 0.2328], ["C", 0.3333, 0.5, 0.2328], ["C", 0.5, 0.8333, 0.2328], ["C", 0.5, 0.3333, 0.2328], ["C", 0.6667, 0.6667, 0.2328], ["C", 0.8333, 0.0, 0.2328], ["C", 0.6667, 0.1667, 0.2328], ["C", 0.8333, 0.5, 0.2328], ["C", 0.0, 0.8333, 0.2328], ["C", 0.0, 0.3333, 0.2328], ["H", 0.1667, 0.6667, 0.2561], ["H", 0.3333, 0.0, 0.2561], ["H", 0.1667, 0.1667, 0.2561], ["H", 0.3333, 0.5, 0.2561], ["H", 0.5, 0.8333, 0.2561], ["H", 0.5, 0.3333, 0.2561], ["H", 0.6667, 0.6667, 0.2561], ["H", 0.8333, 0.0, 0.2561], ["H", 0.6667, 0.1667, 0.2561], ["H", 0.8333, 0.5, 0.2561], ["H", 0.0, 0.8333, 0.2561], ["H", 0.0, 0.3333, 0.2561], ["O", 0.3467, 0.3007, 0.9245], ["La", 0.5505, 0.1549, 0.6626], ["O", 0.0329, 0.3608, 0.901], ["P", 0.1572, 0.6721, 0.9536], ["O", 0.3769, 0.1761, 0.6304], ["O", 0.8031, 0.1781, 0.8761], ["O", 0.0249, 0.3326, 0.749], ["La", 0.5693, 0.6143, 0.7814], ["O", 0.0432, 0.7965, 0.6809], ["O", 0.8257, 0.8503, 0.9206], ["O", 0.6931, 0.368, 0.6292], ["O", 0.722, 0.4114, 0.854], ["O", 0.251, 0.7574, 0.6774], ["O", 0.3903, 0.0942, 0.9131], ["La", 0.2673, 0.2504, 0.6644], ["O", 0.4882, 0.1022, 0.8637], ["O", 0.6486, 0.0157, 0.6872], ["O", 0.3349, 0.5255, 0.9202], ["P", 0.9719, 0.2573, 0.8754], ["O", 0.5875, 0.6374, 0.6985], ["O", 0.2959, 0.6727, 0.9657], ["O", 0.779, 0.4364, 0.9059], ["O", 0.3789, 0.8652, 0.8897], ["La", 0.9682, 0.9065, 0.8769], ["O", 0.821, 0.5808, 0.8111], ["O", 0.6816, 0.3033, 0.8057], ["La", 0.1933, 0.598, 0.8792], ["O", 0.0245, 0.5321, 0.9662], ["O", 0.3249, 0.4912, 0.6884], ["P", 0.3611, 0.9924, 0.8817], ["O", 0.9696, 0.5057, 0.6306], ["O", 0.8856, 0.1092, 0.8041], ["O", 0.4591, 0.3644, 0.7031], ["O", 0.9795, 0.5948, 0.8698], ["O", 0.7913, 0.8597, 0.7841], ["O", 0.4014, 0.2825, 0.7671], ["O", 0.69, 0.8333, 0.9657], ["P", 0.854, 0.9526, 0.8119], ["La", 0.0513, 0.7672, 0.7974], ["O", 0.7101, 0.0716, 0.7414], ["O", 0.6664, 0.3387, 0.9642], ["O", 0.0196, 0.1448, 0.8736], ["O", 0.7849, 0.6505, 0.8782], ["La", 0.8343, 0.6764, 0.7137], ["O", 0.5562, 0.4465, 0.8182], ["O", 0.824, 0.4823, 0.6745], ["O", 0.3372, 0.5925, 0.8007], ["O", 0.2171, 0.7029, 0.8286], ["La", 0.6196, 0.3044, 0.7533], ["P", 0.6937, 0.439, 0.8215], ["O", 0.6816, 0.538, 0.7518], ["P", 0.1865, 0.8484, 0.6654], ["P", 0.8283, 0.839, 0.9523], ["O", 0.1669, 0.8322, 0.632], ["La", 0.6964, 0.2025, 0.93], ["O", 0.8312, 0.7016, 0.9645], ["O", 0.28, 0.776, 0.7773], ["O", 0.2898, 0.0053, 0.6757], ["O", 0.145, 0.6779, 0.922], ["P", 0.4495, 0.5021, 0.7095], ["O", 0.0345, 0.0166, 0.6325], ["O", 0.8319, 0.6414, 0.6312], ["La", 0.1068, 0.3602, 0.7996], ["O", 0.2005, 0.3472, 0.9627], ["O", 0.5172, 0.0172, 0.963], ["O", 0.1167, 0.5758, 0.7244], ["O", 0.4918, 0.9764, 0.632], ["O", 0.0201, 0.5187, 0.7777], ["O", 0.8392, 0.1758, 0.9641], ["O", 0.7502, 0.9068, 0.838], ["O", 0.8202, 0.1803, 0.634], ["O", 0.2002, 0.1023, 0.7324], ["La", 0.9493, 0.079, 0.7398], ["O", 0.852, 0.9022, 0.7077], ["O", 0.1528, 0.3361, 0.633], ["O", 0.4117, 0.5218, 0.7402], ["O", 0.0169, 0.7758, 0.7489], ["O", 0.3055, 0.6436, 0.6312], ["P", 0.5902, 0.003, 0.719], ["O", 0.0325, 0.3577, 0.8476], ["P", 0.2545, 0.1451, 0.7641], ["P", 0.0046, 0.4669, 0.7458], ["O", 0.4746, 0.8462, 0.7237], ["O", 0.213, 0.9535, 0.8705], ["O", 0.8552, 0.4213, 0.7329], ["O", 0.4829, 0.857, 0.8137], ["O", 0.1347, 0.0414, 0.9208], ["P", 0.3329, 0.736, 0.8048], ["O", 0.0376, 0.2231, 0.6896], ["O", 0.2613, 0.0158, 0.7772], ["O", 0.3142, 0.1328, 0.9634], ["O", 0.4772, 0.4825, 0.6338], ["O", 0.1409, 0.1728, 0.7796], ["P", 0.2853, 0.1319, 0.9302], ["O", 0.4708, 0.4931, 0.9631], ["O", 0.5131, 0.0968, 0.7179], ["O", 0.9863, 0.9399, 0.8217], ["La", 0.2428, 0.8628, 0.7307], ["P", 0.8294, 0.5038, 0.6424], ["La", 0.8654, 0.0147, 0.6632], ["O", 0.6708, 0.8323, 0.6327], ["La", 0.6577, 0.0832, 0.8342], ["O", 0.1578, 0.8073, 0.9671], ["P", 0.8206, 0.5302, 0.8792], ["La", 0.4769, 0.7424, 0.6655], ["O", 0.9642, 0.9711, 0.9664], ["P", 0.3363, 0.4252, 0.9419], ["La", 0.0885, 0.4472, 0.675]]}, "structure_after_r2scan": {"lattice_angstrom": [[9.228, 5.328, 0.0], [-9.228, 5.328, 0.0], [0.0, 0.0, 45.97]], "sites_fractional": [["Si", 0.9992, 0.5004, 0.5932], ["Si", 0.1699, 0.8334, 0.5961], ["Si", 0.0076, 0.0039, 0.5978], ["Si", 0.169, 0.334, 0.598], ["Si", 0.3281, 0.6587, 0.5961], ["Si", 0.3412, 0.1696, 0.5966], ["Si", 0.4992, 0.5037, 0.5981], ["Si", 0.6691, 0.834, 0.5962], ["Si", 0.4992, 0.9957, 0.5966], ["Si", 0.6663, 0.3343, 0.5921], ["Si", 0.8323, 0.6657, 0.5941], ["Si", 0.8332, 0.1701, 0.5984], ["C", 0.1656, 0.6669, 0.5821], ["C", 0.3341, 0.9991, 0.5828], ["C", 0.1717, 0.1686, 0.5834], ["C", 0.3323, 0.497, 0.5821], ["C", 0.4989, 0.8296, 0.5829], ["C", 0.502, 0.3375, 0.5822], ["C", 0.6682, 0.6674, 0.5825], ["C", 0.8375, 0.0037, 0.584], ["C", 0.6659, 0.1657, 0.5827], ["C", 0.834, 0.5009, 0.5804], ["C", 0.0017, 0.8333, 0.5837], ["C", 0.001, 0.3341, 0.5833], ["Si", 0.1668, 0.6668, 0.5411], ["Si", 0.3332, 0.9997, 0.5416], ["Si", 0.1678, 0.1675, 0.5421], ["Si", 0.3332, 0.4989, 0.5417], ["Si", 0.4996, 0.8322, 0.5418], ["Si", 0.4994, 0.3343, 0.5413], ["Si", 0.6664, 0.6666, 0.5415], ["Si", 0.8345, 0.0012, 0.5423], ["Si", 0.6663, 0.1656, 0.5414], ["Si", 0.8334, 0.5003, 0.54], ["Si", 0.0003, 0.8338, 0.5417], ["Si", 0.0005, 0.333, 0.5418], ["C", 0.1667, 0.5, 0.5278], ["C", 0.3333, 0.8333, 0.5278], ["C", 0.1667, 1.0, 0.5278], ["C", 0.3333, 0.3333, 0.5278], ["C", 0.5, 0.6667, 0.5278], ["C", 0.5, 0.1667, 0.5278], ["C", 0.6667, 0.5, 0.5278], ["C", 0.8333, 0.8333, 0.5278], ["C", 0.6667, 1.0, 0.5278], ["C", 0.8333, 0.3333, 0.5278], ["C", 0.0, 0.6667, 0.5278], ["C", 0.0, 0.1667, 0.5278], ["Si", 0.1667, 0.5, 0.4866], ["Si", 0.3333, 0.8333, 0.4866], ["Si", 0.1667, 1.0, 0.4866], ["Si", 0.3333, 0.3333, 0.4866], ["Si", 0.5, 0.6667, 0.4866], ["Si", 0.5, 0.1667, 0.4866], ["Si", 0.6667, 0.5, 0.4866], ["Si", 0.8333, 0.8333, 0.4866], ["Si", 0.6667, 1.0, 0.4866], ["Si", 0.8333, 0.3333, 0.4866], ["Si", 0.0, 0.6667, 0.4866], ["Si", 0.0, 0.1667, 0.4866], ["C", 0.1667, 0.6667, 0.4729], ["C", 0.3333, 0.0, 0.4729], ["C", 0.1667, 0.1667, 0.4729], ["C", 0.3333, 0.5, 0.4729], ["C", 0.5, 0.8333, 0.4729], ["C", 0.5, 0.3333, 0.4729], ["C", 0.6667, 0.6667, 0.4729], ["C", 0.8333, 0.0, 0.4729], ["C", 0.6667, 0.1667, 0.4729], ["C", 0.8333, 0.5, 0.4729], ["C", 0.0, 0.8333, 0.4729], ["C", 0.0, 0.3333, 0.4729], ["Si", 0.1667, 0.6667, 0.4318], ["Si", 0.3333, 0.0, 0.4318], ["Si", 0.1667, 0.1667, 0.4318], ["Si", 0.3333, 0.5, 0.4318], ["Si", 0.5, 0.8333, 0.4318], ["Si", 0.5, 0.3333, 0.4318], ["Si", 0.6667, 0.6667, 0.4318], ["Si", 0.8333, 0.0, 0.4318], ["Si", 0.6667, 0.1667, 0.4318], ["Si", 0.8333, 0.5, 0.4318], ["Si", 0.0, 0.8333, 0.4318], ["Si", 0.0, 0.3333, 0.4318], ["C", 1.0, 0.5, 0.4182], ["C", 0.1667, 0.8333, 0.4182], ["C", 0.0, 0.0, 0.4182], ["C", 0.1667, 0.3333, 0.4182], ["C", 0.3333, 0.6667, 0.4182], ["C", 0.3333, 0.1667, 0.4182], ["C", 0.5, 0.5, 0.4182], ["C", 0.6667, 0.8333, 0.4182], ["C", 0.5, 1.0, 0.4182], ["C", 0.6667, 0.3333, 0.4182], ["C", 0.8333, 0.6667, 0.4182], ["C", 0.8333, 0.1667, 0.4182], ["Si", 1.0, 0.5, 0.377], ["Si", 0.1667, 0.8333, 0.377], ["Si", 0.0, 0.0, 0.377], ["Si", 0.1667, 0.3333, 0.377], ["Si", 0.3333, 0.6667, 0.377], ["Si", 0.3333, 0.1667, 0.377], ["Si", 0.5, 0.5, 0.377], ["Si", 0.6667, 0.8333, 0.377], ["Si", 0.5, 1.0, 0.377], ["Si", 0.6667, 0.3333, 0.377], ["Si", 0.8333, 0.6667, 0.377], ["Si", 0.8333, 0.1667, 0.377], ["C", 0.1667, 0.6667, 0.3633], ["C", 0.3333, 0.0, 0.3633], ["C", 0.1667, 0.1667, 0.3633], ["C", 0.3333, 0.5, 0.3633], ["C", 0.5, 0.8333, 0.3633], ["C", 0.5, 0.3333, 0.3633], ["C", 0.6667, 0.6667, 0.3633], ["C", 0.8333, 0.0, 0.3633], ["C", 0.6667, 0.1667, 0.3633], ["C", 0.8333, 0.5, 0.3633], ["C", 0.0, 0.8333, 0.3633], ["C", 0.0, 0.3333, 0.3633], ["H", 0.1667, 0.6667, 0.34], ["H", 0.3333, 0.0, 0.34], ["H", 0.1667, 0.1667, 0.34], ["H", 0.3333, 0.5, 0.34], ["H", 0.5, 0.8333, 0.34], ["H", 0.5, 0.3333, 0.34], ["H", 0.6667, 0.6667, 0.34], ["H", 0.8333, 0.0, 0.34], ["H", 0.6667, 0.1667, 0.34], ["H", 0.8333, 0.5, 0.34], ["H", 0.0, 0.8333, 0.34], ["H", 0.0, 0.3333, 0.34], ["Si", 0.9998, 0.5015, 0.0019], ["Si", 0.1655, 0.832, 0.0028], ["Si", 0.9932, 0.997, 0.0016], ["Si", 0.1689, 0.3349, 0.9991], ["Si", 0.3287, 0.6693, 0.0014], ["Si", 0.3305, 0.1593, 0.9995], ["Si", 0.4942, 0.4963, 0.9995], ["Si", 0.6663, 0.8336, 0.0011], ["Si", 0.5057, 0.0051, 0.9971], ["Si", 0.6653, 0.3316, 0.9983], ["Si", 0.8314, 0.6681, 0.0004], ["Si", 0.8315, 0.1679, 0.9985], ["C", 0.1647, 0.6665, 0.0162], ["C", 0.334, 0.9984, 0.0134], ["C", 0.1646, 0.1652, 0.012], ["C", 0.3317, 0.5017, 0.0132], ["C", 0.4993, 0.8336, 0.0124], ["C", 0.4955, 0.3304, 0.0123], ["C", 0.6621, 0.6628, 0.0133], ["C", 0.8305, 0.0007, 0.0145], ["C", 0.6675, 0.1687, 0.0138], ["C", 0.832, 0.5015, 0.0129], ["C", 0.9987, 0.8332, 0.0144], ["C", 0.0022, 0.3342, 0.0126], ["Si", 0.1664, 0.6665, 0.056], ["Si", 0.3345, 0.0003, 0.0546], ["Si", 0.1662, 0.1664, 0.0544], ["Si", 0.3329, 0.5004, 0.0547], ["Si", 0.5003, 0.834, 0.0543], ["Si", 0.4992, 0.3322, 0.0541], ["Si", 0.6653, 0.6652, 0.0547], ["Si", 0.8323, 0.0005, 0.055], ["Si", 0.6667, 0.1668, 0.0542], ["Si", 0.8328, 0.5001, 0.0545], ["Si", 0.9996, 0.833, 0.0553], ["Si", 0.0004, 0.3332, 0.0543], ["C", 0.1667, 0.5, 0.0683], ["C", 0.3333, 0.8333, 0.0683], ["C", 0.1667, 1.0, 0.0683], ["C", 0.3333, 0.3333, 0.0683], ["C", 0.5, 0.6667, 0.0683], ["C", 0.5, 0.1667, 0.0683], ["C", 0.6667, 0.5, 0.0683], ["C", 0.8333, 0.8333, 0.0683], ["C", 0.6667, 1.0, 0.0683], ["C", 0.8333, 0.3333, 0.0683], ["C", 0.0, 0.6667, 0.0683], ["C", 0.0, 0.1667, 0.0683], ["Si", 0.1667, 0.5, 0.1095], ["Si", 0.3333, 0.8333, 0.1095], ["Si", 0.1667, 1.0, 0.1095], ["Si", 0.3333, 0.3333, 0.1095], ["Si", 0.5, 0.6667, 0.1095], ["Si", 0.5, 0.1667, 0.1095], ["Si", 0.6667, 0.5, 0.1095], ["Si", 0.8333, 0.8333, 0.1095], ["Si", 0.6667, 1.0, 0.1095], ["Si", 0.8333, 0.3333, 0.1095], ["Si", 0.0, 0.6667, 0.1095], ["Si", 0.0, 0.1667, 0.1095], ["C", 0.1667, 0.6667, 0.1233], ["C", 0.3333, 0.0, 0.1233], ["C", 0.1667, 0.1667, 0.1233], ["C", 0.3333, 0.5, 0.1233], ["C", 0.5, 0.8333, 0.1233], ["C", 0.5, 0.3333, 0.1233], ["C", 0.6667, 0.6667, 0.1233], ["C", 0.8333, 0.0, 0.1233], ["C", 0.6667, 0.1667, 0.1233], ["C", 0.8333, 0.5, 0.1233], ["C", 0.0, 0.8333, 0.1233], ["C", 0.0, 0.3333, 0.1233], ["Si", 0.1667, 0.6667, 0.1643], ["Si", 0.3333, 0.0, 0.1643], ["Si", 0.1667, 0.1667, 0.1643], ["Si", 0.3333, 0.5, 0.1643], ["Si", 0.5, 0.8333, 0.1643], ["Si", 0.5, 0.3333, 0.1643], ["Si", 0.6667, 0.6667, 0.1643], ["Si", 0.8333, 0.0, 0.1643], ["Si", 0.6667, 0.1667, 0.1643], ["Si", 0.8333, 0.5, 0.1643], ["Si", 0.0, 0.8333, 0.1643], ["Si", 0.0, 0.3333, 0.1643], ["C", 1.0, 0.5, 0.1779], ["C", 0.1667, 0.8333, 0.1779], ["C", 0.0, 0.0, 0.1779], ["C", 0.1667, 0.3333, 0.1779], ["C", 0.3333, 0.6667, 0.1779], ["C", 0.3333, 0.1667, 0.1779], ["C", 0.5, 0.5, 0.1779], ["C", 0.6667, 0.8333, 0.1779], ["C", 0.5, 1.0, 0.1779], ["C", 0.6667, 0.3333, 0.1779], ["C", 0.8333, 0.6667, 0.1779], ["C", 0.8333, 0.1667, 0.1779], ["Si", 1.0, 0.5, 0.2191], ["Si", 0.1667, 0.8333, 0.2191], ["Si", 0.0, 0.0, 0.2191], ["Si", 0.1667, 0.3333, 0.2191], ["Si", 0.3333, 0.6667, 0.2191], ["Si", 0.3333, 0.1667, 0.2191], ["Si", 0.5, 0.5, 0.2191], ["Si", 0.6667, 0.8333, 0.2191], ["Si", 0.5, 1.0, 0.2191], ["Si", 0.6667, 0.3333, 0.2191], ["Si", 0.8333, 0.6667, 0.2191], ["Si", 0.8333, 0.1667, 0.2191], ["C", 0.1667, 0.6667, 0.2328], ["C", 0.3333, 0.0, 0.2328], ["C", 0.1667, 0.1667, 0.2328], ["C", 0.3333, 0.5, 0.2328], ["C", 0.5, 0.8333, 0.2328], ["C", 0.5, 0.3333, 0.2328], ["C", 0.6667, 0.6667, 0.2328], ["C", 0.8333, 0.0, 0.2328], ["C", 0.6667, 0.1667, 0.2328], ["C", 0.8333, 0.5, 0.2328], ["C", 0.0, 0.8333, 0.2328], ["C", 0.0, 0.3333, 0.2328], ["H", 0.1667, 0.6667, 0.2561], ["H", 0.3333, 0.0, 0.2561], ["H", 0.1667, 0.1667, 0.2561], ["H", 0.3333, 0.5, 0.2561], ["H", 0.5, 0.8333, 0.2561], ["H", 0.5, 0.3333, 0.2561], ["H", 0.6667, 0.6667, 0.2561], ["H", 0.8333, 0.0, 0.2561], ["H", 0.6667, 0.1667, 0.2561], ["H", 0.8333, 0.5, 0.2561], ["H", 0.0, 0.8333, 0.2561], ["H", 0.0, 0.3333, 0.2561], ["O", 0.3416, 0.2932, 0.9241], ["La", 0.5442, 0.1522, 0.6657], ["O", 0.0424, 0.3472, 0.9014], ["P", 0.1566, 0.6703, 0.9533], ["O", 0.3696, 0.1794, 0.6316], ["O", 0.8089, 0.1621, 0.878], ["O", 0.0468, 0.3114, 0.7492], ["La", 0.5767, 0.5733, 0.7803], ["O", 0.0502, 0.7586, 0.6809], ["O", 0.8283, 0.8456, 0.9201], ["O", 0.6906, 0.3602, 0.6291], ["O", 0.7279, 0.3995, 0.8553], ["O", 0.2742, 0.7507, 0.6769], ["O", 0.3975, 0.0931, 0.9137], ["La", 0.2307, 0.1973, 0.6684], ["O", 0.5048, 0.0959, 0.8658], ["O", 0.6351, 0.9917, 0.6871], ["O", 0.3373, 0.5215, 0.9201], ["P", 0.9775, 0.2419, 0.8762], ["O", 0.5882, 0.5976, 0.6979], ["O", 0.2951, 0.6705, 0.9654], ["O", 0.8, 0.4377, 0.9061], ["O", 0.3813, 0.8563, 0.8904], ["La", 0.9784, 0.8939, 0.877], ["O", 0.8084, 0.5503, 0.8093], ["O", 0.6879, 0.2737, 0.8088], ["La", 0.1965, 0.5848, 0.8801], ["O", 0.0238, 0.5305, 0.966], ["O", 0.3233, 0.4546, 0.6883], ["P", 0.3707, 0.9873, 0.8822], ["O", 0.9681, 0.5005, 0.6307], ["O", 0.8954, 0.083, 0.8021], ["O", 0.4562, 0.3229, 0.6986], ["O", 0.9873, 0.5943, 0.8676], ["O", 0.7925, 0.8294, 0.7842], ["O", 0.4248, 0.2384, 0.7648], ["O", 0.6906, 0.8316, 0.9651], ["P", 0.8591, 0.9264, 0.8114], ["La", 0.0497, 0.7338, 0.7971], ["O", 0.7217, 0.0582, 0.7401], ["O", 0.6671, 0.3371, 0.9639], ["O", 0.0252, 0.1298, 0.8736], ["O", 0.7883, 0.6414, 0.8778], ["La", 0.8412, 0.659, 0.713], ["O", 0.5479, 0.4056, 0.8188], ["O", 0.8168, 0.4684, 0.6743], ["O", 0.3526, 0.5705, 0.7991], ["O", 0.2197, 0.6625, 0.8283], ["La", 0.6554, 0.2791, 0.7552], ["P", 0.6908, 0.4094, 0.8227], ["O", 0.6936, 0.5032, 0.7499], ["P", 0.1959, 0.8288, 0.6656], ["P", 0.8289, 0.8368, 0.9519], ["O", 0.1726, 0.8233, 0.6323], ["La", 0.6996, 0.2017, 0.9296], ["O", 0.8313, 0.6996, 0.9643], ["O", 0.2796, 0.745, 0.7777], ["O", 0.2848, 0.987, 0.6764], ["O", 0.144, 0.6739, 0.9217], ["P", 0.4492, 0.4596, 0.7079], ["O", 0.0251, 0.0089, 0.6331], ["O", 0.8294, 0.634, 0.6314], ["La", 0.1141, 0.3397, 0.8004], ["O", 0.1998, 0.3446, 0.9625], ["O", 0.5182, 0.015, 0.9629], ["O", 0.1373, 0.5561, 0.7248], ["O", 0.4993, 0.9921, 0.6318], ["O", 0.0095, 0.4834, 0.7757], ["O", 0.8394, 0.1739, 0.9639], ["O", 0.7579, 0.8879, 0.8378], ["O", 0.8289, 0.1807, 0.6337], ["O", 0.2016, 0.0782, 0.7327], ["La", 0.9554, 0.0544, 0.7416], ["O", 0.8618, 0.8877, 0.7068], ["O", 0.1609, 0.3281, 0.6336], ["O", 0.4162, 0.4716, 0.7394], ["O", 0.0187, 0.7449, 0.7488], ["O", 0.3013, 0.6355, 0.6306], ["P", 0.5912, 0.9801, 0.7198], ["O", 0.0323, 0.3398, 0.8481], ["P", 0.2666, 0.1197, 0.764], ["P", 0.0184, 0.4395, 0.744], ["O", 0.4843, 0.8241, 0.7269], ["O", 0.2275, 0.9553, 0.8697], ["O", 0.8762, 0.3864, 0.7271], ["O", 0.4829, 0.8357, 0.8143], ["O", 0.139, 0.0281, 0.9211], ["P", 0.3387, 0.708, 0.8046], ["O", 0.0285, 0.2075, 0.6892], ["O", 0.2511, 0.9801, 0.7774], ["O", 0.3173, 0.1325, 0.9635], ["O", 0.4998, 0.5186, 0.6326], ["O", 0.1717, 0.1704, 0.7802], ["P", 0.2884, 0.1259, 0.9304], ["O", 0.4701, 0.4865, 0.9629], ["O", 0.5118, 0.0718, 0.7207], ["O", 0.9899, 0.9123, 0.8214], ["La", 0.2499, 0.8355, 0.7314], ["P", 0.8264, 0.4956, 0.6424], ["La", 0.849, 0.0062, 0.6637], ["O", 0.673, 0.8327, 0.6315], ["La", 0.6613, 0.054, 0.8362], ["O", 0.1576, 0.8057, 0.9667], ["P", 0.8301, 0.5254, 0.8788], ["La", 0.4816, 0.6979, 0.6631], ["O", 0.964, 0.9696, 0.966], ["P", 0.3357, 0.4197, 0.9418], ["La", 0.0901, 0.434, 0.6737]]}, "definitions": "The barrier for holes is the channel's valence edge less the insulator's, and that for electrons is the insulator's conduction edge less the channel's. By our own rule, the glass's valence edge passes over one filled level for every 20 anions, which in oxides usually puts it 0.2 to 0.7 eV under the highest, and with nitrogen can put it further. Its conduction edge passes over up to as many empty levels that are spread over fewer than ten atoms.", "run_times": ["r²SCAN and HSE06 on the channel's crystal (8 atoms): 8 s on 16 vCPUs (Intel Xeon).", "melt, quench and vibrations of the glass with PET-MAD, 6 runs (102 atoms): 2,076 to 2,611 s each on 4 vCPUs (AMD EPYC).", "r²SCAN relaxation of the glass in the DFT code, 6 runs (102 atoms): 250 to 768 s each on 16 vCPUs (AMD EPYC, Intel Xeon).", "levels of the glass in the DFT code, once with HSE06 and twice with dielectric-dependent PBE0, 6 runs (102 atoms): 249 to 305 s each on 16 vCPUs (AMD EPYC).", "melt and quench of the insulator on the channel with PET-MAD, 10 runs (276 atoms): 1,355 to 2,078 s each on 16 vCPUs (AMD EPYC).", "r²SCAN relaxation of the stack in the DFT code, 10 runs (372 atoms): 256 to 1,063 s each on 16 vCPUs (AMD EPYC, Intel Xeon)."]}